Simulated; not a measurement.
{"formula": "Hf7TiO16", "space_group": "P-1", "property": "surface energy and band edges", "of": {"face": "(0 1 -1)", "termination": "2 O, with 2 O at 0.19 Å and HfTiO2 at 0.32 Å beneath it as cut"}, "method": {"name": "r²SCAN on a slab, with HSE06 for the band edges that are marked so", "program": "dft", "known_error": "In our tests on ten faces, ionisation energies were on average 0.4 eV off in HSE06 and 0.8 in r²SCAN, and up to 1.1 and 1.7 too low (MgO), and seven faces' affinities 0.3 and 0.4 eV off on average, and up to 0.9 and 1.2; the surface energy is untested."}, "notes": ["The cut breaks 10.8 Hf–O (2.02 to 2.25 Å) and 5.4 Ti–O (1.88 to 2.31 Å) bonds per nm², for the two new faces together.", "The slab is bare and stoichiometric. A learned potential (PET-OMat) chose its cut and starting positions, from which r²SCAN relaxed it, with its middle held. A reconstruction may have been missed.", "The values leave out spin–orbit coupling.", "The remaining notes are on the crystal's structure and ground state.", "In a wide-gap oxide of Ti, V, Nb, Ta, Mo or W, the gap in r²SCAN is typically 0 to 15% below the measured edge of absorption, by our tests."], "structure": {"cell": {"a": 8.411, "b": 8.476, "c": 9.424, "alpha": 111.07, "beta": 107.69, "gamma": 104.98}, "sites": [["Hf", "2i", 0.1209, 0.3688, 0.0363], ["Hf", "2i", 0.124, 0.8671, 0.5358], ["Hf", "2i", 0.1643, 0.1606, 0.2839], ["Hf", "2i", 0.3313, 0.8396, 0.2135], ["Hf", "2i", 0.3337, 0.3446, 0.7198], ["Hf", "2i", 0.3742, 0.1289, 0.9658], ["Hf", "2i", 0.3745, 0.6322, 0.4668], ["Ti", "2i", 0.1717, 0.6536, 0.778], ["O", "2i", 0.0878, 0.8821, 0.1413], ["O", "2i", 0.0891, 0.3914, 0.6436], ["O", "2i", 0.0993, 0.3963, 0.266], ["O", "2i", 0.1119, 0.9006, 0.7664], ["O", "2i", 0.1325, 0.0999, 0.4898], ["O", "2i", 0.1333, 0.595, 0.9847], ["O", "2i", 0.2387, 0.6975, 0.6185], ["O", "2i", 0.244, 0.2041, 0.1148], ["O", "2i", 0.2573, 0.7997, 0.391], ["O", "2i", 0.2608, 0.303, 0.8926], ["O", "2i", 0.3617, 0.8979, 0.0081], ["O", "2i", 0.3671, 0.4058, 0.5154], ["O", "2i", 0.3897, 0.1007, 0.7346], ["O", "2i", 0.3894, 0.6017, 0.2362], ["O", "2i", 0.4049, 0.6212, 0.8593], ["O", "2i", 0.4131, 0.1202, 0.3599]], "relaxed_in": "r²SCAN", "starting_structure": "an ordered model of a disordered alloy, made by putting other elements into a structure from the Materials Project or the Crystallography Open Database and relaxing it with the learned potential PET-OMat", "slab": {"atoms": 144, "thickness_A": 22.0, "surface_cell": {"a": 8.41, "b": 9.43, "gamma": 110.8}}}, "values": {"surface_energy_J_per_m2": 1.57, "ionisation_energy_eV": 6.58, "electron_affinity_eV": 3.29, "ionisation_energy_hse06_eV": 7.26, "electron_affinity_hse06_eV": 2.69, "gap_at_face_eV": 3.3, "tensile_surface_stress_averaged_over_directions_N_per_m": -0.2, "outer_atoms_move_out_from_slab_middle_A": {"O": 0.01}}, "ground_state": {"method": "r²SCAN", "program": "dft", "energy_above_hull_meV_per_atom": 16, "magnetic_order": "none"}, "run_times": {"this_property": ["The learned potential PET-OMat, first guess at the structure, which DFT may not use (48 atoms): 20 s on 4 vCPUs (AMD EPYC).", "The learned potential PET-OMat, screening and relaxations of candidate slabs, 4 runs: from 2.6 min (at most 128 atoms, 1 face) to 11 min (at most 200 atoms, 8 faces) on 16 vCPUs (AMD EPYC), summing to 22 min.", "r²SCAN relaxation in a fixed cell, 7 runs (4 k-points, cell with vacuum): from 83 s (96 atoms, 7 steps) to 12 min (288 atoms, 6 steps) on 16 vCPUs (AMD EPYC), summing to 29 min.", "r²SCAN single point, 14 runs: from 23 s (48 atoms, 36 k-points) to 7.4 min (288 atoms, 4 k-points, cell with vacuum) on 16 vCPUs (AMD EPYC), summing to 29 min.", "r²SCAN single point with band energies, 5 runs: from 13 s (48 atoms, 12 k-points, bands at 1 k-point) to 17 min (288 atoms, 4 k-points, bands at 14 k-points, cell with vacuum) on 16 vCPUs (AMD EPYC), summing to 28 min.", "HSE06 single point with band energies (48 atoms, 12 k-points, bands at 2 k-points): 79 s on 32 vCPUs (AMD EPYC).", "HSE06 single point, 2 runs (96 atoms, 4 k-points, cell with vacuum): 49 min to 7.4 h each on 32 vCPUs (AMD EPYC).", "Together these used 291 vCPU-hours.", "These runs were for 4 cuts of its faces together."]}}